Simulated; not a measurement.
{"formula": "OsHCl6", "space_group": "P-1", "property": "magnetic ordering temperature, exchange couplings and magnons", "method": {"name": "r²SCAN+rVV10 fit to collinear orders' energies, with a classical Monte Carlo", "program": "The DFT code and UppASD 6.0.2", "known_error": "On insulators in our tests, it came within a quarter of the measured ordering temperature for 8 of 17, and was mostly too high."}, "notes": ["These values belong to the calculated collinear order, which may well not be the real one, and another order would have others.", "The couplings are from the energies of collinear orders, with the relaxed crystal held. 20 runs were made, in cells of up to 32 atoms. The k-meshes have 30 to 75 points.", "The model leaves out anisotropy, which can hold a collinear order against a small gain.", "The Curie–Weiss temperature is much rougher than an ordering temperature, and can have the wrong sign where couplings compete.", "A coupling's neighbours are the number of such pairs that an atom of its first site has, on average.", "With the same couplings, quantum spins S would have mean-field and Curie–Weiss temperatures (S + 1)/S times as large as these classical ones.", "The values leave out spin–orbit coupling.", "The remaining notes are on the crystal's structure and ground state.", "Without a U, the gap in r²SCAN+rVV10 of a compound with moments on an open d shell can be several times too narrow.", "The magnetic orders were compared without spin–orbit coupling, which is strong on Os, and can change which is lowest.", "r²SCAN+rVV10 can choose the wrong magnetic order, or give one to a crystal that really has none."], "caution": "Some of these results are doubtful; see the notes after them.", "structure": {"cell": {"a": 6.037, "b": 6.112, "c": 6.705, "alpha": 88.5, "beta": 61.13, "gamma": 59.13}, "sites": [["Os", "1a", 0, 0, 0], ["H", "1d", 0.5, 0, 0], ["Cl", "2i", 0.1433, 0.233, 0.7594], ["Cl", "2i", 0.1865, 0.0681, 0.216], ["Cl", "2i", 0.4725, 0.6155, 0.7483]], "relaxed_in": "r²SCAN+rVV10", "starting_structure": "a calculated one from the Open Quantum Materials Database"}, "values": {"neel_temperature_K": null, "mean_field_temperature_K": null, "curie_weiss_temperature_K": -188, "model_keeps_the_order": false, "magnon_bandwidth_meV": null, "mean_spins_with_what_they_induce_μB": {"Os": 3.0}, "chief_couplings": [{"pair": "Os–Os", "distance_Å": 5.99, "neighbours": 2, "spins": "opposed", "J_meV": -6.83}, {"pair": "Os–Os", "distance_Å": 6.04, "neighbours": 2, "spins": "opposed", "J_meV": -2.53}, {"pair": "Os–Os", "distance_Å": 6.11, "neighbours": 2, "spins": "parallel", "J_meV": -5.25}, {"pair": "Os–Os", "distance_Å": 6.51, "neighbours": 2, "spins": "opposed", "J_meV": -4.03}, {"pair": "Os–Os", "distance_Å": 6.63, "neighbours": 2, "spins": "opposed", "J_meV": -5.14}, {"pair": "Os–Os", "distance_Å": 6.71, "neighbours": 2, "spins": "parallel", "J_meV": -0.45}, {"pair": "Os–Os", "distance_Å": 8.74, "neighbours": 2, "spins": "parallel", "J_meV": -0.11}]}, "ground_state": {"method": "r²SCAN+rVV10", "program": "dft", "energy_above_hull_meV_per_atom": 23, "magnetic_order": "antiferromagnetic"}, "notes_on_the_results": {"notes": ["They are fitted to E = −Σ J e·e over pairs of unit vectors, so a positive J favours parallel spins. There are 7 couplings, out to 8.7 Å, which take in those of longer bonds. The fit misses the energies by 0.11 meV per spin, where those energies span 37 meV per spin.", "All of one atom's couplings add up to: Os +25.5 meV. In such a sum each counts as positive where it favours this order. In the model, parallel spins lie 37 meV per spin above this order, with the structure held.", "Cooled in UppASD, the model ends in a spiral or canted state, 0.58 meV per spin below this order. That gain is 4.4% of the cooled state's energy. In that state the Os–Os pairs at 6.04 Å that are opposed in this order have a mean cosine of −0.43, and the Os–Os pairs at 6.11 Å that are parallel in this order have a mean cosine of +0.12.", "In a classical Monte Carlo (UppASD) the cooled state orders at 58 K, against 103 K in mean field. Since that state isn't the collinear order that was calculated, neither of its temperatures is given as a value."]}, "run_times": {"this_property": ["r²SCAN+rVV10 single point, 20 runs (spin-polarised): from 5 s (16 atoms, 60 k-points) to 39 s (32 atoms, 32 k-points) on 16 vCPUs, summing to 4.1 min.", "UppASD, classical Heisenberg Monte Carlo temperature scan with the model's ground state (2 spins and 14 couplings per cell, supercells of some thousands of spins): 37 s on 16 vCPUs (Intel Xeon).", "Together these used 75 vCPU-minutes."]}}